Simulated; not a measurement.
{"formula": "VHBrCl6", "space_group": "P1", "property": "orbital make-up of the electronic states", "method": {"name": "r²SCAN+rVV10, with Löwdin's projections of the states", "program": "our DFT code", "known_error": "In our tests on 61 crystals, our DFT code and VASP agreed within 0.05 eV on a centre and 1 point on a share nine times in ten, but another choice of orbitals often changes a share by 10 to 60% of itself, and typically moves a centre by 0.1 eV, or by 0.3 for an early metal's d and 0.7 for a metal's p."}, "notes": ["Our DFT code projects the states on free atoms' orbitals, made orthogonal by Löwdin's method, and our own script averages over energy, so counts and shares are approximate.", "A shell's centre is the mean energy of the middle 80% of its filled states, over all its element's atoms, and its marks are the means around their 10% and 90% points. Its count includes its share of the bonds, so a formally empty shell has one too.", "Energies are from the valence-band top, and states are counted down to −12 eV, or −17 for V 3d, Br 4p and Cl 3p. A shell may have gaps between its marks, so its centre is a mean and needn't be a level. Weight in a distant band can pull a mark far out, and the centre too.", "The shares of the highest filled and the lowest empty state are means over any states that are degenerate with them. Those within 0.3 eV can differ, since a flatter band nearby can outweigh that state.", "The rest of the states lies in shells that aren't named, such as most elements' outer s, or in no orbital, as between the atoms. Most metals' empty p shells aren't projected on, so their neighbours' counts and shares take in part of that weight.", "These states are calculated without spin–orbit coupling, which would split Br 4p.", "The remaining notes are on the crystal's structure and ground state.", "Without a U, the gap in r²SCAN+rVV10 of a compound with moments on an open d shell can be several times too narrow.", "r²SCAN+rVV10 can choose the wrong magnetic order, or give one to a crystal that really has none."], "structure": {"cell": {"a": 5.913, "b": 6.809, "c": 7.679, "alpha": 119.48, "beta": 101.05, "gamma": 109.42}, "sites": [["V", "1a", 0, 0, 0], ["H", "1a", 0.334, 0.559, 0.7246], ["Br", "1a", 0.0736, 0.7643, 0.3972], ["Cl", "1a", 0.0556, 0.7165, 0.6929], ["Cl", "1a", 0.1346, 0.7662, 0.1046], ["Cl", "1a", 0.3723, 0.3403, 0.172], ["Cl", "1a", 0.4989, 0.4781, 0.7502], ["Cl", "1a", 0.7558, 0.0491, 0.7881], ["Cl", "1a", 0.8236, 0.0904, 0.2349]], "relaxed_in": "r²SCAN+rVV10", "starting_structure": "a calculated one from the Alexandria database"}, "values": {"filled_shells": {"V 3d": {"electrons_per_atom": 3.5, "centre_eV": -3.16, "lower_mark_eV": null, "upper_mark_eV": -0.1}, "H 1s": {"electrons_per_atom": 0.4, "centre_eV": -6.3, "lower_mark_eV": -6.5, "upper_mark_eV": -5.6}, "Br 4p": {"electrons_per_atom": 4.9, "centre_eV": -2.29, "lower_mark_eV": -6.0, "upper_mark_eV": -1.0}, "Cl 3p": {"electrons_per_atom": 5.3, "centre_eV": -3.06, "lower_mark_eV": -5.2, "upper_mark_eV": -1.5}}, "shares_within_0.3_eV_of_the_valence_band_top_percent": {"V 3d": 58, "Cl 3p": 35, "Br 4p": 5, "the rest": 2}, "shares_within_0.3_eV_of_the_conduction_band_bottom_percent": {"V 3d": 68, "Cl 3p": 28, "Br 4p": 3, "the rest": 2}, "shares_of_the_highest_filled_state_percent": {"V 3d": 59, "Cl 3p": 37, "Br 4p": 2, "the rest": 2}, "shares_of_the_lowest_empty_state_percent": {"V 3d": 61, "Cl 3p": 25, "Br 4p": 10, "the rest": 4}}, "ground_state": {"method": "r²SCAN+rVV10", "program": "our DFT code", "energy_above_hull_meV_per_atom": 54, "magnetic_order": "antiferromagnetic"}, "notes_on_the_results": {"notes": ["Part of V 3d lies far down, among the s bands, which pull its lower mark down to −6.8 eV, so that isn't given as a value."]}, "run_times": {"this_property": ["Our DFT code, r²SCAN+rVV10 single point with density of states (18 atoms, 90 k-points, 450-point k-mesh for the density of states, spin-polarised): 4.2 min on 16 vCPUs (AMD EPYC)."]}}